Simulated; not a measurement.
{"formula": "TlV5Se8", "space_group": "Cm", "property": "magnetocrystalline anisotropy and orbital moments", "method": {"name": "r²SCAN with spin–orbit coupling, in the projected form, by second variation, without the spins' canting", "program": "dft", "known_error": "Our tests hardly cover such a crystal, and so don't give its error. r²SCAN has no unique form for spins that can tilt. On 60 random magnets with small cells, in the DFT code but with older PAW data and coarser k-meshes, the spin–orbit part in its multicollinear form, which we trust less, differed from the projected form's by a median of 21%, and had the other sign for 6."}, "notes": ["These values belong to the calculated collinear order, which may well not be the real one, and another order would have others.", "An element's sites are numbered as they come in the structure.", "The remaining notes are on the crystal's structure and ground state.", "r²SCAN can choose the wrong magnetic order, or give one to a crystal that really has none."], "caution": "Some of these results are doubtful; see the notes after them.", "values": {"anisotropy_constant_MJ_per_m3": 0.023, "anisotropy_energy_meV_per_magnetic_atom": 0.0084, "easy_axis": "b", "hard_axis": "[−0.32 0 1]", "direction_is_clear_of_the_known_error": false, "spin_magnetisation_T": 0.39, "orbital_moments_μB": {"spins along b": {"V3": -0.018, "V5": -0.017, "V1": -0.026, "V4": -0.022, "V2": -0.014, "Se8": 0.006, "Se1": 0.006, "Se7": 0.006, "Se2": 0.004, "Se6": 0.008, "Se3": 0.009, "Se5": 0.006, "Se4": 0.009}, "spins along [0.60 0 1]": {"V3": -0.023, "V5": -0.021, "V1": -0.029, "V4": -0.013, "V2": -0.014, "Se8": 0.007, "Se1": 0.007, "Se7": 0.004, "Se2": 0.004, "Se6": 0.007, "Se3": 0.008, "Se5": 0.008, "Se4": 0.007}}}, "structure": {"cell": {"a": 18.847, "b": 3.663, "c": 8.948, "beta": 105.18}, "sites": [["Tl", "2a", 0, 0, 0], ["V", "2a", 0.1489, 0, 0.4674], ["V", "2a", 0.2003, 0, 0.8307], ["V", "2a", 0.4818, 0, 0.4924], ["V", "2a", 0.7762, 0, 0.1293], ["V", "2a", 0.8431, 0, 0.5043], ["Se", "2a", 0.0646, 0, 0.6443], ["Se", "2a", 0.2543, 0, 0.3269], ["Se", "2a", 0.3263, 0, 0.9931], ["Se", "2a", 0.4067, 0, 0.6799], ["Se", "2a", 0.5727, 0, 0.3102], ["Se", "2a", 0.6512, 0, 0.9732], ["Se", "2a", 0.7325, 0, 0.6436], ["Se", "2a", 0.9154, 0, 0.3141]], "relaxed_in": "r²SCAN", "starting_structure": "a measured one from the Crystallography Open Database"}, "ground_state": {"method": "r²SCAN", "program": "dft", "energy_above_hull_meV_per_atom": 4, "magnetic_order": "ferromagnetic", "kind_of_order_is_decided_in_this_method": false}, "notes_on_the_results": {"notes": ["These values may be far off, even in sign, since it is an insulator whose V has 1 of one spin's d orbitals, and none of the other's, over 80% full.", "Spin–orbit coupling is added to the collinear state by second variation. In r²SCAN the spin moments within atomic spheres are V3 1.80, V5 1.89, V1 1.87, V4 1.80, V2 1.89, Se8 −0.11, Se1 −0.08, Se7 −0.09, Se2 −0.07, Se6 −0.12, Se3 −0.13, Se5 −0.09, Se4 −0.12 μB. Without spin–orbit coupling, and on a rough k-mesh, the gap is about 0.2 eV.", "The easiest direction comes out as b. Spins along [0.60 0 1] cost 0.0084 meV per magnetic atom more, and along [−0.32 0 1], the hardest, 0.1036. The barrier between the first two is K = 0.0225 MJ/m³, to within about 0.0013 from the k-points and their smearing. K is less than semilocal functionals usually miss by in an insulator, so which direction is easier isn't settled.", "In meV per magnetic atom, the energy along [0.60 0 1] less that along b is made of +0.0025 from spin–orbit coupling in second variation and +0.0059 from the dipolar fields between the atoms (without a sample's shape). Half the change in each element's spin–orbit energy is Tl +0.0025, V −0.0380, Se +0.0356. That splits what two elements cause together equally between them, and would add up to the first part if second order were exact.", "Orbital moments are means over a site's atoms, projected on orthogonalised (Löwdin) atomic orbitals, in second variation, and positive where parallel to the atom's spin.", "The anisotropy field 2|K|/M would be 0.145 T and the hardness 0.43, but no field, magnetic hardness or energy product is given as a value, since K's sign isn't settled.", "The elements' parts nearly cancel, so second variation may be far off a self-consistent result.", "The dipolar part is summed over the spin density of the run without spin–orbit coupling. It leaves out each atom's field on itself, taking an atom to be all the points that lie nearest to it. With touching spheres as the atoms, it would be +0.0056 meV per magnetic atom, in place of +0.0059.", "In its projected form, r²SCAN sees the spin density only along the direction that is being tested, so a tilt of the spins away from that direction has no exchange field. Symmetry lets the spins cant when they lie along some of these directions. The projected form leaves out the energy of that canting, which can exceed the whole anisotropy, and reverse its sign. Second variation in the multicollinear form, which includes canting but can also give an ion a false anisotropy, above all one of spin ½, would make the whole energy along [0.60 0 1] less that along b −0.0007 meV per magnetic atom, in place of +0.0084, and [0.56 0 1] the easiest direction.", "The finest k-mesh has 480 points, with a smearing of 0.05 eV. The directions are compared by their free energies at that smearing. The PAW data and the cutoff, of 495 eV, are the defaults of the DFT code.", "The anisotropy is for 0 K, and includes the dipolar energy. We haven't tested the orbital moments against measurements. The anisotropy belongs to the distorted crystal, and can be quite different in space group C2/m, with which the relaxation began.", "The remaining notes are on the crystal's structure and ground state.", "Its volume ends 8% larger than in the measured structure from which it began, which is beyond the usual error.", "The crystal's relaxation began in space group C2/m with 14 atoms in the primitive cell, and didn't keep that symmetry.", "The magnetic order is undecided, since an order that lay near or below parallel spins in rougher runs has no final run on this structure.", "Calculated moments can open a gap as narrow as this crystal's in one that is really a metal, as r²SCAN's do in TaSe₂, though a real gap may also be wider."]}, "run_times": {"this_property": ["r²SCAN single point (14 atoms, 60 k-points, spin-polarised): 60 s on 8 vCPUs (Intel Xeon).", "NumPy and SciPy, dipolar sum over the spin density: 14 s on 8 vCPUs (Intel Xeon).", "r²SCAN single point with force-theorem magnetic anisotropy, continued from the converged state, 3 runs (14 atoms, 60 k-points, spin-polarised): from 2.2 min to 13 min (480-point k-mesh for the non-self-consistent bands) on 8 vCPUs (Intel Xeon), summing to 25 min.", "Together these used 3.5 vCPU-hours."]}}